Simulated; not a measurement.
{"formula": "Mg8In2Sb", "space_group": "C2/m", "property": "electric field gradients and quadrupole couplings", "method": {"name": "r²SCAN", "program": "dft", "known_error": "In our tests on 74 crystals, 83 quadrupole couplings of various elements lay typically 10% from the measured ones, and within 25% four times in five, though small ones can be far off."}, "notes": ["The gradients are for atoms at rest. Vzz is the tensor's principal value of largest size. A coupling is the size of eQVzz/h, for the isotope's tabulated quadrupole moment Q (Stone, IAEA, INDC(NDS)-0833, 2021). A site's number counts its element's sites in the structure's order.", "Spin–orbit coupling is left out, which can move the gradients at and beside In and Sb. In our tests it moved some heavy elements' by next to nothing, and Bi's in Bi₂Se₃ by over half."], "caution": "Some of these results are doubtful; see the notes after them.", "structure": {"cell": {"a": 16.257, "b": 4.453, "c": 7.142, "beta": 105.62}, "sites": [["Mg", "4i", 0.0935, 0, 0.4584], ["Mg", "4i", 0.1816, 0, 0.9147], ["Mg", "4i", 0.3585, 0, 0.8051], ["Mg", "4i", 0.4549, 0, 0.2753], ["In", "4i", 0.2763, 0, 0.3505], ["Sb", "2a", 0, 0, 0]], "relaxed_in": "r²SCAN", "starting_structure": "a calculated one from the Alexandria database"}, "values": {"sites": {"Mg1": {"Vzz_1e21_V_per_m2": 0.25, "asymmetry": 0.12, "isotope": "25Mg", "quadrupole_coupling_size_MHz": 1.2, "highest_NQR_line_MHz": 0.36}, "Mg2": {"Vzz_1e21_V_per_m2": 0.37, "asymmetry": 0.16, "isotope": "25Mg", "quadrupole_coupling_size_MHz": 1.76, "highest_NQR_line_MHz": 0.526}, "Mg3": {"Vzz_1e21_V_per_m2": -0.57, "asymmetry": 0.69, "isotope": "25Mg", "quadrupole_coupling_size_MHz": 2.76, "highest_NQR_line_MHz": 0.77}, "Mg4": {"Vzz_1e21_V_per_m2": -0.6, "asymmetry": 0.36, "isotope": "25Mg", "quadrupole_coupling_size_MHz": 2.89, "highest_NQR_line_MHz": 0.846}, "In": {"Vzz_1e21_V_per_m2": 5.47, "asymmetry": 0.55, "isotope": "115In", "quadrupole_coupling_size_MHz": 102, "highest_NQR_line_MHz": 16.6}, "Sb": {"Vzz_1e21_V_per_m2": 3.81, "asymmetry": 0.36, "Vzz_axis": "at 75° to its shortest bond (to Mg)", "isotope": "121Sb", "quadrupole_coupling_size_MHz": 50.0, "highest_NQR_line_MHz": 14.6}}}, "ground_state": {"method": "r²SCAN", "program": "dft", "energy_above_hull_meV_per_atom": 92, "magnetic_order": "none"}, "notes_on_the_results": {"notes": ["By Löwdin's projections, Sb's p orbital along the axis of Vzz holds 1.51 electrons, and the two across it 1.54 each on average. These counts move charge from anions to cations, so they compare only between sites with like neighbours, and to about 0.03 electron. In our tests an imbalance of under 0.2 electron followed the gradient poorly.", "At Mg1, Mg2, Mg3, Mg4 and In, a coarser mesh of k-points may change the gradient by up to a quarter, or by 0.04 × 10²¹ V/m² where it is small."]}, "run_times": {"this_property": ["r²SCAN single point with electric field gradients, 2 runs (11 atoms): 12 s (392 k-points) and 20 s (800 k-points) on 16 vCPUs (AMD EPYC).", "r²SCAN single point (11 atoms, 392 k-points): 15 s on 16 vCPUs (AMD EPYC).", "Together these used 13 vCPU-minutes."]}}